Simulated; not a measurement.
{"formula": "BaCaMgP2", "space_group": "Cmc2_1", "property": "orbital make-up of the electronic states", "method": {"name": "r²SCAN+rVV10, with Löwdin's projections of the states", "program": "our DFT code", "known_error": "In our tests on 61 crystals, our DFT code and VASP agreed within 0.05 eV on a centre and 1 point on a share nine times in ten, but another choice of orbitals often changes a share by 10 to 60% of itself, and typically moves a centre by 0.1 eV, or by 0.3 for an early metal's d and 0.7 for a metal's p."}, "notes": ["Our DFT code projects the states on free atoms' orbitals, made orthogonal by Löwdin's method, and our own script averages over energy, so counts and shares are approximate.", "A shell's centre is the mean energy of the middle 80% of its filled states, over all its element's atoms, and its marks are the means around their 10% and 90% points. Its count includes its share of the bonds, so a formally empty shell has one too.", "Energies are from the valence-band top, and states are counted down to −17 eV. A shell may have gaps between its marks, so its centre is a mean and needn't be a level. Weight in a distant band can pull a mark far out, and the centre too.", "The shares of the highest filled and the lowest empty state are means over any states that are degenerate with them. Those within 0.3 eV can differ, since a flatter band nearby can outweigh that state.", "The rest of the states lies in shells that aren't named, such as most elements' outer s, or in no orbital, as between the atoms. Most metals' empty p shells aren't projected on, so their neighbours' counts and shares take in part of that weight.", "The empty d shells of Ba and Ca are projected on for the shares, and not for the counts.", "The d shells of Ba and Ca are wide enough to take in part of the neighbours' states, so their weight in the filled states can be too high.", "These states are calculated without spin–orbit coupling, which would split Ba 5p."], "caution": "The crystal's structure or ground state is in some doubt; see the notes after the results.", "structure": {"cell": {"a": 4.34, "b": 17.305, "c": 6.976}, "sites": [["Ba", "4a", 0, 0.1988, 0], ["Ca", "4a", 0, 0.0271, 0.2953], ["Mg", "4a", 0, 0.4078, 0.131], ["P", "4a", 0, 0.1617, 0.5381], ["P", "4a", 0, 0.4469, 0.5028]], "relaxed_in": "r²SCAN+rVV10", "starting_structure": "a calculated one from the Open Quantum Materials Database"}, "values": {"filled_shells": {"Ba 5p": {"electrons_per_atom": 6.0, "centre_eV": -13.16, "lower_mark_eV": -13.4, "upper_mark_eV": -12.6}, "P 3p": {"electrons_per_atom": 5.0, "centre_eV": -1.56, "lower_mark_eV": -3.0, "upper_mark_eV": -0.7}}, "shares_within_0.3_eV_of_the_valence_band_top_percent": {"P 3p": 85, "Ca 3d": 6, "Ba 5d": 5, "the rest": 4}, "shares_within_0.3_eV_of_the_conduction_band_bottom_percent": {"Ba 5d": 58, "Ca 3d": 24, "P 3p": 5, "the rest": 13}, "shares_of_the_highest_filled_state_percent": {"P 3p": 90, "Ca 3d": 5, "the rest": 4}, "shares_of_the_lowest_empty_state_percent": {"Ba 5d": 57, "Ca 3d": 27, "P 3p": 2, "the rest": 14}}, "ground_state": {"method": "r²SCAN+rVV10", "program": "our DFT code", "energy_above_hull_meV_per_atom": 0, "magnetic_order": "none"}, "notes_on_the_results": {"notes": ["The highest energy at which Ba 5p holds most of the states is −12.90 eV, and the next band begins 2.95 eV above that.", "The remaining notes are on the crystal's structure and ground state.", "At its size, the gap in r²SCAN+rVV10 is typically 20 to 40% too narrow, by our tests, and can be under half the real one."]}, "run_times": {"this_property": ["Our DFT code, r²SCAN+rVV10 single point with density of states, 2 runs (10 atoms, 144 k-points, 1,352-point k-mesh for the density of states): 46 to 49 s each on 16 vCPUs (AMD EPYC).", "Of these, the runs added for the analysis of the shells (methods run: r²SCAN+rVV10) used 13 vCPU-minutes.", "Of these, the runs added for the analysis of the band edges (methods run: r²SCAN+rVV10) used 12 vCPU-minutes.", "A calculation may also rest on runs that weren't added for it."]}}